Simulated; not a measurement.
{"material": "amorphous Ga₀.₇Al₀.₃O₁.₅ on Ge", "family": "amorphous insulators on silicon, germanium and other cubic channels", "design": {"channel": "Ge", "host": "Ga", "guest": "Al", "share": 0.3, "nitrogen": 0}, "what": "one periodic stack of amorphous Ga₀.₇Al₀.₃O₁.₅ and Ge(001), with two interfaces", "formula": "Al18Ga42Ge88O106", "method": "A stack is periodic, with two abrupt interfaces on Ge(001), and has no native oxide, interlayer, hydrogen or fixed charge. The insulator has just enough extra anions to take the electrons of the faces' cut bonds. The insulator was melted and quenched between the faces by the learned potential PET-MAD, with every mass set to 25 u, under restraints that keep the channel whole, its back bonds free of anions, the anions apart and the film unpolarised. Then r²SCAN relaxed it for up to about eight steps at one k-point, with the channel's inner planes held, and lined up the two sides by the potentials at their atoms. The insulator's edges are medians over 6 cells of the glass alone, which PET-MAD quenched and r²SCAN relaxed. They are from PBE0 with 1/ε∞ of exact exchange, in one snapshot of PET-MAD's zero-point and 300 K vibrations. The channel's edges are HSE06's at r²SCAN's lattice, with the valence edge raised as spin–orbit coupling raises r²SCAN's. The code is our DFT code, but for the channel's lattice and spin–orbit shift and the glass's ε∞, which are VASP's.", "check_against_measurements": {"summary": "This method failed its check, against internal photoemission from one group on 12 channels and photoemission from seven groups on silicon. Between channels, a change in the insulator's conduction edge over the channel's valence edge was 0.68 eV off (root mean square), where 0.5 was allowed and predicting no change gives 0.70. A change of insulator was 0.69 eV off for electrons, against 0.64, and 0.87 for holes, against 0.92. Without silica, both were about twice as far off as predicting no change. Against internal photoemission, the conduction edges of insulators other than silica lay 0.5 eV too low on silicon, on average, and 0.5 eV too high on germanium. Barriers for holes were 0.7 eV too high on average, and Al₂O₃'s and HfO₂'s on silicon 0.9 to 2.3 eV too high. Nine of the alloy channels weren't compared, SiGe among them. The channel's gap, which the barrier for electrons subtracts, is unchecked, as are the density, the permittivity and the bonds.", "properties": {}}, "caveats": ["The potential feels no long-range field, and it sets where the ions near the interface end up, and so the interface's dipole. Melting eight pairs again in r²SCAN moved their mean barriers by up to 0.7 eV, and the standard errors leave that out.", "A stack has a gap if r²SCAN gives it over 0.3 eV at its one k-point. The others are averaged in, and the mean is unsound if they are the majority.", "By our own rule, a cell is partly crystallised if its cations' strongest Bragg peak is over half a perfect crystal's. Glassy ones have 0.15 to 0.4 of it, and some lie between.", "The hybrid's gaps of these glasses can miss those of real films by about 2 eV either way. Silica's is 9.9 eV against a measured 8.9 (Afanas'ev and Stesmans, 2000)."], "this_stack": {"electron_barrier_ev": 0.526, "hole_barrier_ev": 4.233, "r2scan_gap_at_one_k_point_ev": 0.769}, "mean_of_all_stacks": {"electron_barrier_ev": 0.744, "hole_barrier_ev": 4.016, "percent_with_a_gap": 100.0}, "partly_crystallised": false, "strongest_bragg_peak_of_the_cations": 0.176, "mean_atom_of_the_channel_faces": {"bonds_to_insulator_anions": 2.062, "bonds_to_insulator_cations": 0.062, "bonds_along_the_face": 0.0, "share_with_under_four_bonds": 0.0}, "largest_force_left_ev_angstrom": 0.047, "quench_ps": 14.7, "structure_from_learned_potential": {"lattice_angstrom": [[11.361, 0.0, 0.0], [0.0, 11.361, 0.0], [0.0, 0.0, 32.907]], "sites_fractional": [["Ge", 0.0164, 0.0168, 0.4317], ["Ge", 0.2127, 0.2389, 0.4412], ["Ge", 0.0406, 0.5472, 0.4349], ["Ge", 0.2476, 0.7536, 0.4188], ["Ge", 0.4532, 0.9641, 0.4375], ["Ge", 0.7717, 0.2626, 0.4418], ["Ge", 0.5153, 0.5123, 0.4262], ["Ge", 0.7389, 0.7222, 0.4294], ["Ge", 0.1245, 0.3819, 0.3928], ["Ge", 0.3644, 0.1293, 0.3961], ["Ge", 0.1182, 0.8843, 0.3836], ["Ge", 0.3794, 0.6233, 0.3828], ["Ge", 0.6328, 0.3625, 0.3919], ["Ge", 0.8769, 0.1347, 0.3917], ["Ge", 0.6215, 0.8793, 0.3941], ["Ge", 0.8801, 0.6166, 0.3871], ["Ge", 0.0009, 0.2559, 0.3473], ["Ge", 0.2531, 0.0073, 0.3457], ["Ge", 0.9962, 0.7502, 0.3444], ["Ge", 0.2486, 0.4955, 0.3453], ["Ge", 0.497, 0.2456, 0.3492], ["Ge", 0.75, 0.0041, 0.3492], ["Ge", 0.5066, 0.756, 0.3452], ["Ge", 0.749, 0.492, 0.346], ["Ge", 0.125, 0.125, 0.3021], ["Ge", 0.375, 0.375, 0.3021], ["Ge", 0.125, 0.625, 0.3021], ["Ge", 0.375, 0.875, 0.3021], ["Ge", 0.625, 0.125, 0.3021], ["Ge", 0.875, 0.375, 0.3021], ["Ge", 0.625, 0.625, 0.3021], ["Ge", 0.875, 0.875, 0.3021], ["Ge", 0.0, 0.0, 0.2589], ["Ge", 0.25, 0.25, 0.2589], ["Ge", 0.0, 0.5, 0.2589], ["Ge", 0.25, 0.75, 0.2589], ["Ge", 0.5, 0.0, 0.2589], ["Ge", 0.75, 0.25, 0.2589], ["Ge", 0.5, 0.5, 0.2589], ["Ge", 0.75, 0.75, 0.2589], ["Ge", 0.125, 0.375, 0.2158], ["Ge", 0.375, 0.125, 0.2158], ["Ge", 0.125, 0.875, 0.2158], ["Ge", 0.375, 0.625, 0.2158], ["Ge", 0.625, 0.375, 0.2158], ["Ge", 0.875, 0.125, 0.2158], ["Ge", 0.625, 0.875, 0.2158], ["Ge", 0.875, 0.625, 0.2158], ["Ge", 0.0, 0.25, 0.1726], ["Ge", 0.25, 0.0, 0.1726], ["Ge", 0.0, 0.75, 0.1726], ["Ge", 0.25, 0.5, 0.1726], ["Ge", 0.5, 0.25, 0.1726], ["Ge", 0.75, 0.0, 0.1726], ["Ge", 0.5, 0.75, 0.1726], ["Ge", 0.75, 0.5, 0.1726], ["Ge", 0.125, 0.125, 0.1295], ["Ge", 0.375, 0.375, 0.1295], ["Ge", 0.125, 0.625, 0.1295], ["Ge", 0.375, 0.875, 0.1295], ["Ge", 0.625, 0.125, 0.1295], ["Ge", 0.875, 0.375, 0.1295], ["Ge", 0.625, 0.625, 0.1295], ["Ge", 0.875, 0.875, 0.1295], ["Ge", 0.0048, 0.9985, 0.0838], ["Ge", 0.2532, 0.2463, 0.0848], ["Ge", 0.0095, 0.4922, 0.0889], ["Ge", 0.257, 0.7434, 0.0847], ["Ge", 0.5048, 0.9986, 0.0844], ["Ge", 0.7516, 0.2508, 0.0876], ["Ge", 0.5058, 0.4966, 0.0834], ["Ge", 0.7556, 0.7488, 0.0848], ["Ge", 0.1589, 0.4026, 0.0454], ["Ge", 0.3788, 0.1206, 0.0389], ["Ge", 0.1419, 0.8743, 0.0409], ["Ge", 0.3861, 0.6206, 0.0384], ["Ge", 0.6447, 0.3796, 0.0403], ["Ge", 0.8843, 0.1408, 0.0449], ["Ge", 0.6433, 0.8845, 0.0414], ["Ge", 0.8959, 0.6243, 0.0465], ["Ge", 0.0206, 0.2766, 0.0102], ["Ge", 0.2959, 0.9556, 0.9941], ["Ge", 0.0329, 0.7289, 0.0013], ["Ge", 0.2686, 0.5519, 0.978], ["Ge", 0.5278, 0.2402, 0.0001], ["Ge", 0.7436, 0.0427, 0.9994], ["Ge", 0.5205, 0.7563, 1.0], ["Ge", 0.8148, 0.4757, 0.9998], ["O", 0.1706, 0.195, 0.5639], ["O", 0.404, 0.7196, 0.5147], ["O", 0.212, 0.9731, 0.6081], ["O", 0.8297, 0.2819, 0.7141], ["O", 0.264, 0.1827, 0.9144], ["Ga", 0.1049, 0.1714, 0.9265], ["O", 0.2145, 0.1493, 0.6733], ["O", 0.8138, 0.8109, 0.8103], ["O", 0.4287, 0.7616, 0.7323], ["O", 0.9293, 0.3773, 0.9766], ["Ga", 0.6768, 0.5669, 0.7469], ["O", 0.0132, 0.1748, 0.7185], ["O", 0.8424, 0.3822, 0.465], ["Ga", 0.718, 0.9471, 0.6521], ["Ga", 0.5942, 0.6102, 0.839], ["O", 0.5956, 0.6684, 0.7822], ["O", 1.0, 0.9028, 0.5995], ["O", 0.826, 0.8136, 0.5424], ["O", 0.2047, 0.9618, 0.8525], ["Ga", 0.8593, 0.9454, 0.5737], ["O", 0.5947, 0.1755, 0.7178], ["Al", 0.5699, 0.5554, 0.5875], ["O", 0.1816, 0.5942, 0.7158], ["O", 0.631, 0.1391, 0.9796], ["Ga", 0.9173, 0.7007, 0.7845], ["Al", 0.6663, 0.1332, 0.855], ["O", 0.3494, 0.6134, 0.9375], ["O", 0.6104, 0.6364, 0.4473], ["O", 0.623, 0.407, 0.7434], ["Ga", 0.2697, 0.0697, 0.5677], ["Ga", 0.8868, 0.9414, 0.7874], ["Ga", 0.655, 0.078, 0.7592], ["O", 0.4272, 0.6083, 0.5992], ["Ga", 0.97, 0.9071, 0.6563], ["Ga", 0.8993, 0.4174, 0.5171], ["O", 0.6113, 0.6954, 0.962], ["Ga", 0.5448, 0.3817, 0.9034], ["O", 0.4266, 0.2541, 0.6478], ["O", 0.4813, 0.9826, 0.4896], ["O", 0.2406, 0.307, 0.4867], ["O", 0.7279, 0.1673, 0.4809], ["Ga", 0.3728, 0.7701, 0.6014], ["O", 0.2691, 0.3166, 0.7149], ["Ga", 0.2506, 0.9845, 0.6618], ["Ga", 0.3495, 0.4805, 0.8262], ["Ga", 0.4385, 0.2849, 0.5898], ["Ga", 0.9109, 0.2272, 0.7588], ["O", 0.4639, 0.8871, 0.5733], ["Al", 0.9472, 0.7054, 0.9117], ["O", 0.0877, 0.1676, 0.9807], ["O", 0.2338, 0.9718, 0.9454], ["O", 0.4211, 0.1261, 0.5759], ["Ga", 0.0054, 0.2061, 0.5735], ["O", 0.858, 0.0321, 0.6664], ["Al", 0.6973, 0.6223, 0.9269], ["O", 0.3372, 0.8552, 0.4475], ["O", 0.0603, 0.766, 0.5302], ["O", 0.6943, 0.6352, 0.6084], ["O", 0.6078, 0.7652, 0.8587], ["O", 0.1181, 0.3415, 0.7666], ["O", 0.9547, 0.7725, 0.9586], ["O", 0.8082, 0.5264, 0.9475], ["O", 0.4759, 0.3142, 0.9534], ["Al", 0.8703, 0.0402, 0.9083], ["O", 0.6529, 0.9765, 0.8563], ["O", 0.9759, 0.2359, 0.6258], ["O", 0.8656, 0.3176, 0.8022], ["Ga", 0.2854, 0.5122, 0.5932], ["O", 0.4342, 0.0586, 0.8663], ["Ga", 0.2129, 0.4528, 0.7395], ["Ga", 0.3118, 0.0031, 0.8988], ["Ga", 0.903, 0.1942, 0.6714], ["O", 0.7213, 0.28, 0.6485], ["O", 0.1283, 0.6171, 0.9823], ["Ga", 0.0592, 0.6046, 0.5346], ["Al", 0.1903, 0.3406, 0.5362], ["O", 0.9877, 0.5934, 0.8195], ["O", 0.3958, 0.8482, 0.8898], ["O", 0.3858, 0.3655, 0.8849], ["O", 0.0227, 0.9733, 0.816], ["Al", 0.7626, 0.1759, 0.5318], ["O", 0.014, 0.296, 0.9057], ["Ga", 0.7194, 0.6978, 0.6604], ["Ga", 0.9172, 0.2651, 0.8575], ["O", 0.7918, 0.3227, 0.5502], ["O", 0.6466, 0.1599, 0.5677], ["O", 0.0143, 0.5219, 0.4869], ["Ga", 0.2901, 0.6776, 0.7436], ["Ga", 0.3909, 0.8768, 0.5189], ["Al", 0.1667, 0.1917, 0.7253], ["O", 0.335, 0.3735, 0.5621], ["Ga", 0.362, 0.6883, 0.8908], ["O", 0.1896, 0.4644, 0.844], ["O", 0.2504, 0.4253, 0.6377], ["O", 0.6055, 0.9289, 0.7548], ["O", 0.2417, 0.9382, 0.5342], ["Al", 0.1443, 0.8547, 0.5718], ["O", 0.027, 0.0467, 0.9021], ["Ga", 0.1152, 0.9092, 0.7445], ["Ga", 0.2757, 0.8309, 0.8242], ["O", 0.391, 0.0093, 0.6961], ["Ga", 0.9314, 0.8109, 0.4981], ["O", 0.8725, 0.9157, 0.878], ["O", 0.949, 0.9494, 0.4733], ["Al", 0.5271, 0.8064, 0.7717], ["Ga", 0.4099, 0.2221, 0.851], ["Ga", 0.5166, 0.6233, 0.4989], ["Ga", 0.4886, 0.1293, 0.6776], ["Al", 0.94, 0.4355, 0.9197], ["Ga", 0.7728, 0.6644, 0.557], ["Al", 0.3268, 0.316, 0.9319], ["O", 0.2231, 0.7293, 0.5873], ["O", 0.5802, 0.0438, 0.6436], ["O", 0.6328, 0.1818, 0.8033], ["O", 0.578, 0.2461, 0.8753], ["O", 0.8882, 0.0954, 0.5516], ["O", 0.6285, 0.5972, 0.5385], ["Ga", 0.8478, 0.4777, 0.8174], ["Ga", 0.1523, 0.3219, 0.8205], ["Al", 0.1482, 0.0816, 0.8161], ["O", 0.238, 0.6927, 0.8518], ["Ga", 0.5972, 0.3446, 0.7952], ["O", 0.1446, 0.6639, 0.4462], ["Ga", 0.4658, 0.8604, 0.6883], ["O", 0.1691, 0.5029, 0.553], ["Ga", 0.559, 0.0238, 0.5868], ["O", 0.0212, 0.5646, 0.9047], ["O", 0.4339, 0.859, 0.8114], ["O", 0.6738, 0.474, 0.82], ["Al", 0.5108, 0.9044, 0.8573], ["O", 0.2617, 0.1964, 0.8262], ["O", 0.2402, 0.407, 0.9607], ["O", 0.9678, 0.8323, 0.7527], ["O", 0.6168, 0.8262, 0.6721], ["O", 0.8284, 0.7125, 0.4727], ["O", 0.613, 0.5239, 0.8976], ["O", 0.416, 0.8608, 0.9801], ["O", 0.7127, 0.9425, 0.5957], ["O", 0.7964, 0.7042, 0.8951], ["O", 0.8978, 0.562, 0.5501], ["O", 0.8385, 0.8094, 0.6577], ["O", 0.0418, 0.7659, 0.8744], ["Al", 0.0997, 0.61, 0.8579], ["O", 0.1101, 0.9173, 0.6874], ["O", 0.3481, 0.8283, 0.653], ["O", 0.4378, 0.594, 0.8512], ["Al", 0.0323, 0.9192, 0.8675], ["O", 0.4636, 0.4864, 0.4752], ["O", 0.5646, 0.3982, 0.5915], ["Al", 0.2794, 0.2956, 0.6619], ["O", 0.3228, 0.5371, 0.7738], ["O", 0.214, 0.8049, 0.7721], ["Ga", 0.6783, 0.3155, 0.7006], ["O", 0.8624, 0.4177, 0.8713], ["O", 0.8218, 0.0758, 0.7676], ["O", 0.0438, 0.1992, 0.8282], ["O", 0.8084, 0.009, 0.9535], ["O", 0.1732, 0.0614, 0.7614], ["Al", 0.7521, 0.8304, 0.8612], ["O", 0.1167, 0.1193, 0.4536], ["O", 0.6904, 0.5766, 0.6927], ["O", 0.8103, 0.1522, 0.8756], ["O", 0.0241, 0.3261, 0.5354], ["O", 0.8284, 0.5728, 0.7687], ["Ga", 0.6966, 0.3019, 0.5956], ["O", 0.442, 0.3456, 0.8109]]}, "structure_after_r2scan": {"lattice_angstrom": [[11.361, 0.0, 0.0], [0.0, 11.361, 0.0], [0.0, 0.0, 32.907]], "sites_fractional": [["Ge", 0.0151, 0.0094, 0.4314], ["Ge", 0.2111, 0.2313, 0.4408], ["Ge", 0.0384, 0.5415, 0.4339], ["Ge", 0.246, 0.7477, 0.4197], ["Ge", 0.4533, 0.9591, 0.4378], ["Ge", 0.7656, 0.2546, 0.4402], ["Ge", 0.5126, 0.5077, 0.4244], ["Ge", 0.7334, 0.7167, 0.4284], ["Ge", 0.1254, 0.3775, 0.3932], ["Ge", 0.3632, 0.1239, 0.397], ["Ge", 0.1193, 0.8791, 0.3839], ["Ge", 0.3778, 0.6207, 0.3826], ["Ge", 0.6311, 0.3592, 0.3911], ["Ge", 0.8772, 0.1292, 0.3919], ["Ge", 0.6193, 0.8765, 0.3944], ["Ge", 0.8776, 0.6149, 0.3872], ["Ge", 0.0, 0.2537, 0.3469], ["Ge", 0.2517, 0.005, 0.3455], ["Ge", 0.9948, 0.748, 0.344], ["Ge", 0.2466, 0.4934, 0.3447], ["Ge", 0.4945, 0.2428, 0.3483], ["Ge", 0.7484, 0.0021, 0.3485], ["Ge", 0.505, 0.7541, 0.3449], ["Ge", 0.7486, 0.4906, 0.3454], ["Ge", 0.125, 0.125, 0.3021], ["Ge", 0.375, 0.375, 0.3021], ["Ge", 0.125, 0.625, 0.3021], ["Ge", 0.375, 0.875, 0.3021], ["Ge", 0.625, 0.125, 0.3021], ["Ge", 0.875, 0.375, 0.3021], ["Ge", 0.625, 0.625, 0.3021], ["Ge", 0.875, 0.875, 0.3021], ["Ge", 0.0, 0.0, 0.2589], ["Ge", 0.25, 0.25, 0.2589], ["Ge", 0.0, 0.5, 0.2589], ["Ge", 0.25, 0.75, 0.2589], ["Ge", 0.5, 0.0, 0.2589], ["Ge", 0.75, 0.25, 0.2589], ["Ge", 0.5, 0.5, 0.2589], ["Ge", 0.75, 0.75, 0.2589], ["Ge", 0.125, 0.375, 0.2158], ["Ge", 0.375, 0.125, 0.2158], ["Ge", 0.125, 0.875, 0.2158], ["Ge", 0.375, 0.625, 0.2158], ["Ge", 0.625, 0.375, 0.2158], ["Ge", 0.875, 0.125, 0.2158], ["Ge", 0.625, 0.875, 0.2158], ["Ge", 0.875, 0.625, 0.2158], ["Ge", 0.0, 0.25, 0.1726], ["Ge", 0.25, 0.0, 0.1726], ["Ge", 0.0, 0.75, 0.1726], ["Ge", 0.25, 0.5, 0.1726], ["Ge", 0.5, 0.25, 0.1726], ["Ge", 0.75, 0.0, 0.1726], ["Ge", 0.5, 0.75, 0.1726], ["Ge", 0.75, 0.5, 0.1726], ["Ge", 0.125, 0.125, 0.1295], ["Ge", 0.375, 0.375, 0.1295], ["Ge", 0.125, 0.625, 0.1295], ["Ge", 0.375, 0.875, 0.1295], ["Ge", 0.625, 0.125, 0.1295], ["Ge", 0.875, 0.375, 0.1295], ["Ge", 0.625, 0.625, 0.1295], ["Ge", 0.875, 0.875, 0.1295], ["Ge", 0.0006, 0.0013, 0.0843], ["Ge", 0.2471, 0.251, 0.0848], ["Ge", 0.006, 0.4945, 0.0887], ["Ge", 0.2523, 0.746, 0.0844], ["Ge", 0.5004, 0.0015, 0.0845], ["Ge", 0.7475, 0.2533, 0.0875], ["Ge", 0.5009, 0.501, 0.0836], ["Ge", 0.7514, 0.7515, 0.0851], ["Ge", 0.1499, 0.4034, 0.0435], ["Ge", 0.3692, 0.1224, 0.0387], ["Ge", 0.131, 0.8746, 0.0403], ["Ge", 0.3782, 0.6233, 0.0377], ["Ge", 0.6341, 0.3798, 0.0398], ["Ge", 0.8758, 0.1394, 0.0444], ["Ge", 0.6347, 0.8847, 0.041], ["Ge", 0.888, 0.6236, 0.046], ["Ge", 0.0088, 0.277, 0.0099], ["Ge", 0.2843, 0.9584, 0.9944], ["Ge", 0.0218, 0.7285, 0.0007], ["Ge", 0.2537, 0.5468, 0.9797], ["Ge", 0.5149, 0.2411, 0.0], ["Ge", 0.7307, 0.0449, 0.0001], ["Ge", 0.5071, 0.7616, 0.9998], ["Ge", 0.8015, 0.4766, 0.0001], ["O", 0.1603, 0.1823, 0.5645], ["O", 0.4021, 0.7074, 0.5173], ["O", 0.1986, 0.9584, 0.6061], ["O", 0.8239, 0.2995, 0.7119], ["O", 0.2423, 0.1826, 0.9103], ["Ga", 0.0837, 0.171, 0.9243], ["O", 0.2031, 0.1309, 0.6694], ["O", 0.7906, 0.8051, 0.8101], ["O", 0.4042, 0.7491, 0.7311], ["O", 0.914, 0.3778, 0.9762], ["Ga", 0.6526, 0.5583, 0.7468], ["O", 0.9963, 0.176, 0.7173], ["O", 0.8339, 0.3741, 0.4646], ["Ga", 0.7061, 0.9372, 0.652], ["Ga", 0.5686, 0.6037, 0.8391], ["O", 0.5696, 0.6598, 0.7816], ["O", 0.9877, 0.8889, 0.599], ["O", 0.8164, 0.7999, 0.5418], ["O", 0.1808, 0.9583, 0.851], ["Ga", 0.8475, 0.932, 0.5728], ["O", 0.5808, 0.1671, 0.7167], ["Al", 0.5621, 0.5401, 0.5877], ["O", 0.161, 0.5866, 0.7126], ["O", 0.6184, 0.1407, 0.9797], ["Ga", 0.8926, 0.6947, 0.785], ["Al", 0.6404, 0.1265, 0.8539], ["O", 0.3414, 0.607, 0.9391], ["O", 0.6046, 0.6322, 0.447], ["O", 0.603, 0.3972, 0.7431], ["Ga", 0.2599, 0.0567, 0.5664], ["Ga", 0.8624, 0.9353, 0.7855], ["Ga", 0.633, 0.065, 0.7582], ["O", 0.4188, 0.5925, 0.5996], ["Ga", 0.9567, 0.8986, 0.6552], ["Ga", 0.8929, 0.4058, 0.5157], ["O", 0.5945, 0.7001, 0.9609], ["Ga", 0.5243, 0.3765, 0.9025], ["O", 0.411, 0.2454, 0.65], ["O", 0.4802, 0.9734, 0.4904], ["O", 0.2361, 0.2962, 0.4875], ["O", 0.7199, 0.1582, 0.4792], ["Ga", 0.3663, 0.7555, 0.5987], ["O", 0.2263, 0.2986, 0.7162], ["Ga", 0.242, 0.9622, 0.6591], ["Ga", 0.3258, 0.472, 0.8262], ["Ga", 0.4289, 0.272, 0.5916], ["Ga", 0.9254, 0.2783, 0.755], ["O", 0.4531, 0.8771, 0.5723], ["Al", 0.9244, 0.7029, 0.9124], ["O", 0.0775, 0.1734, 0.9785], ["O", 0.2187, 0.9743, 0.9458], ["O", 0.4098, 0.1139, 0.5781], ["Ga", 0.9938, 0.1936, 0.5726], ["O", 0.8459, 0.0247, 0.6652], ["Al", 0.6751, 0.6192, 0.9266], ["O", 0.3373, 0.8476, 0.45], ["O", 0.0509, 0.7539, 0.5302], ["O", 0.6868, 0.6216, 0.6082], ["O", 0.5844, 0.7591, 0.8582], ["O", 0.0643, 0.3694, 0.769], ["O", 0.9352, 0.7692, 0.9591], ["O", 0.785, 0.5222, 0.9474], ["O", 0.4567, 0.3093, 0.9522], ["Al", 0.8487, 0.0395, 0.9072], ["O", 0.6272, 0.9699, 0.8564], ["O", 0.9586, 0.2259, 0.6244], ["O", 0.8391, 0.3189, 0.8006], ["Ga", 0.2741, 0.4986, 0.5942], ["O", 0.4085, 0.0541, 0.8639], ["Ga", 0.1802, 0.4447, 0.7371], ["Ga", 0.2887, 0.9985, 0.8976], ["Ga", 0.8808, 0.1906, 0.6702], ["O", 0.7123, 0.2602, 0.6492], ["O", 0.1222, 0.6297, 0.9773], ["Ga", 0.0522, 0.5921, 0.5336], ["Al", 0.181, 0.3278, 0.5363], ["O", 0.9619, 0.5895, 0.8205], ["O", 0.3692, 0.8422, 0.8881], ["O", 0.3653, 0.3628, 0.8832], ["O", 0.9977, 0.9682, 0.8148], ["Al", 0.7526, 0.164, 0.5301], ["O", 0.9886, 0.292, 0.9032], ["Ga", 0.7077, 0.6877, 0.6598], ["Ga", 0.8896, 0.2617, 0.8553], ["O", 0.784, 0.309, 0.5499], ["O", 0.6375, 0.1457, 0.5668], ["O", 0.0132, 0.5092, 0.486], ["Ga", 0.2678, 0.6648, 0.743], ["Ga", 0.3821, 0.8649, 0.5156], ["Al", 0.1476, 0.1568, 0.7188], ["O", 0.3247, 0.3598, 0.5643], ["Ga", 0.3385, 0.68, 0.892], ["O", 0.1658, 0.4589, 0.8444], ["O", 0.2364, 0.4152, 0.6397], ["O", 0.5689, 0.9202, 0.7511], ["O", 0.2338, 0.9252, 0.533], ["Al", 0.1351, 0.8406, 0.5704], ["O", 0.0058, 0.0451, 0.9001], ["Ga", 0.0946, 0.8913, 0.7438], ["Ga", 0.2524, 0.823, 0.8253], ["O", 0.3772, 0.9969, 0.6944], ["Ga", 0.924, 0.8014, 0.4972], ["O", 0.8479, 0.9136, 0.8776], ["O", 0.9487, 0.9405, 0.4735], ["Al", 0.4996, 0.7964, 0.7709], ["Ga", 0.3822, 0.2171, 0.8496], ["Ga", 0.5115, 0.6117, 0.498], ["Ga", 0.476, 0.117, 0.6768], ["Al", 0.916, 0.4312, 0.9194], ["Ga", 0.7645, 0.6499, 0.556], ["Al", 0.3065, 0.3133, 0.9305], ["O", 0.2149, 0.716, 0.5865], ["O", 0.5692, 0.0339, 0.6428], ["O", 0.6062, 0.1711, 0.8022], ["O", 0.555, 0.2418, 0.8737], ["O", 0.8769, 0.0819, 0.551], ["O", 0.6205, 0.5808, 0.5386], ["Ga", 0.8205, 0.4758, 0.8185], ["Ga", 0.1235, 0.3207, 0.8198], ["Al", 0.1217, 0.0761, 0.8138], ["O", 0.2128, 0.6866, 0.8534], ["Ga", 0.5751, 0.3344, 0.7949], ["O", 0.1405, 0.6592, 0.4468], ["Ga", 0.4541, 0.8486, 0.6884], ["O", 0.1584, 0.489, 0.5541], ["Ga", 0.5489, 0.0099, 0.5858], ["O", 0.996, 0.5608, 0.9046], ["O", 0.4092, 0.8502, 0.8107], ["O", 0.6469, 0.4673, 0.8198], ["Al", 0.4865, 0.8966, 0.8564], ["O", 0.2339, 0.1954, 0.8219], ["O", 0.2202, 0.4072, 0.9577], ["O", 0.9471, 0.8214, 0.7526], ["O", 0.6038, 0.8149, 0.671], ["O", 0.8233, 0.7028, 0.4717], ["O", 0.5892, 0.5212, 0.8973], ["O", 0.4064, 0.8688, 0.9792], ["O", 0.7015, 0.928, 0.5955], ["O", 0.7743, 0.701, 0.8948], ["O", 0.8899, 0.5487, 0.5487], ["O", 0.8263, 0.8001, 0.6589], ["O", 0.0176, 0.7636, 0.8745], ["Al", 0.0747, 0.6063, 0.8586], ["O", 0.097, 0.9055, 0.6869], ["O", 0.3404, 0.8157, 0.6509], ["O", 0.4112, 0.5901, 0.8495], ["Al", 0.0073, 0.916, 0.8665], ["O", 0.458, 0.478, 0.4731], ["O", 0.5581, 0.3824, 0.5934], ["Al", 0.2616, 0.2829, 0.6628], ["O", 0.2923, 0.5225, 0.7728], ["O", 0.192, 0.7903, 0.7728], ["Ga", 0.6666, 0.3059, 0.7015], ["O", 0.8347, 0.4136, 0.8716], ["O", 0.7921, 0.0576, 0.7633], ["O", 0.0174, 0.1966, 0.8249], ["O", 0.7961, 0.0133, 0.9539], ["O", 0.1514, 0.0454, 0.7593], ["Al", 0.7287, 0.8261, 0.8609], ["O", 0.1144, 0.1125, 0.4532], ["O", 0.6701, 0.5703, 0.6929], ["O", 0.7851, 0.1478, 0.8738], ["O", 0.0154, 0.3128, 0.5347], ["O", 0.8028, 0.5676, 0.7693], ["Ga", 0.6906, 0.2845, 0.5955], ["O", 0.4186, 0.3383, 0.8093]]}, "definitions": "The barrier for holes is the channel's valence edge less the insulator's, and that for electrons is the insulator's conduction edge less the channel's. By our own rule, the glass's valence edge passes over one filled level for every 20 anions, which in oxides usually puts it 0.2 to 0.7 eV under the highest, and with nitrogen can put it further. Its conduction edge passes over up to as many empty levels that are spread over fewer than ten atoms.", "run_times": ["r²SCAN and HSE06 on the channel's crystal in our DFT code (8 atoms): 44 s on 16 vCPUs (Intel Xeon).", "melt, quench and vibrations of the glass with PET-MAD, 6 runs (125 atoms): 1,262 to 3,240 s each on 4 vCPUs (AMD EPYC, Intel Xeon).", "r²SCAN relaxation of the glass in our DFT code, 6 runs (125 atoms): 113 to 561 s each on 16 vCPUs (AMD EPYC, Intel Xeon).", "levels of the glass in our DFT code, once with HSE06 and twice with dielectric-dependent PBE0, 6 runs (125 atoms): 274 to 1,217 s each on 16 vCPUs (AMD EPYC, Intel Xeon).", "melt and quench of the insulator on the channel with PET-MAD, 10 runs (254 atoms): 747 to 1,841 s each on 16 vCPUs (AMD EPYC, Intel Xeon).", "r²SCAN relaxation of the stack in our DFT code, 10 runs (254 atoms): 224 to 431 s each on 16 vCPUs (AMD EPYC, Intel Xeon)."]}